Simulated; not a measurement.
{"material": "amorphous Fe₆₀Co₂₇Ta₇B₆", "nominal_atomic_percent": {"B": 6.0, "Co": 27.0, "Fe": 60.0, "Ta": 7.0}, "how_its_cells_were_made": "The learned potential PET-OMat-S 1.0 cooled 4 melts of about 100 atoms (starting temperature 2600 to 2900 K) at 72 to 80 K/ps, with its pressure corrected to DFT's, to 45% of their starting temperature, and then to 300 K in a few ps. VASP, in r²SCAN at one k-point, with collinear spin from a ferromagnetic start, then relaxed each glass's atoms and volume at 0 K. So fast a quench leaves more disorder than a real glass has, and the composition may really crystallise or unmix.", "cell": "Number 2 of 4. One cell's values scatter about the glass's.", "atoms_in_the_cell": {"B": 6, "Co": 27, "Fe": 60, "Ta": 7}, "structure": {"method": "A learned potential's quench, relaxed in r²SCAN by VASP.", "cubic_cell_side_angstrom": 10.554, "positions_angstrom": {"B": [[9.58, 0.48, 3.67], [5.43, 3.59, 7.8], [7.69, 5.97, 6.41], [0.43, 6.62, 4.76], [2.79, 4.03, 5.94], [3.95, 8.59, 4.36]], "Co": [[5.79, 5.6, 3.18], [9.04, 5.25, 9.63], [1.39, 8.98, 2.01], [1.62, 10.06, 7.64], [2.22, 9.95, 5.25], [5.61, 9.08, 5.26], [10.54, 0.99, 8.3], [10.49, 4.5, 3.08], [6.25, 0.39, 9.88], [1.4, 0.64, 3.55], [2.05, 5.4, 4.32], [0.43, 1.97, 10.42], [0.83, 8.23, 6.38], [9.64, 2.46, 6.71], [9.61, 8.59, 1.65], [3.52, 8.56, 6.72], [9.21, 7.94, 10.07], [2.27, 1.36, 9.03], [2.15, 2.99, 4.25], [2.38, 4.4, 2.24], [3.64, 0.46, 6.88], [8.36, 7.05, 7.95], [5.43, 8.38, 2.78], [4.88, 10.55, 1.23], [4.33, 5.16, 7.14], [0.75, 7.15, 0.05], [6.75, 5.1, 8.25]], "Fe": [[5.23, 1.53, 8.09], [9.29, 7.41, 5.82], [6.03, 0.73, 5.89], [2.29, 5.33, 8.99], [3.85, 1.1, 4.57], [6.08, 7.23, 6.97], [0.96, 6.65, 2.42], [3.22, 3.22, 8.06], [3.22, 8.47, 0.7], [9.27, 6.7, 3.51], [7.69, 9.23, 6.45], [2.87, 5.98, 0.54], [4.52, 6.76, 5.1], [9.12, 3.24, 0.79], [10.41, 0.36, 1.74], [4.52, 2.82, 6.03], [8.13, 1.39, 5.0], [7.14, 2.87, 6.79], [4.41, 1.93, 10.37], [2.54, 3.3, 0.08], [6.19, 2.78, 4.13], [0.12, 6.36, 8.25], [9.32, 5.98, 1.23], [0.96, 2.55, 2.07], [0.61, 4.69, 0.4], [7.89, 0.74, 7.72], [7.33, 9.13, 1.01], [9.04, 2.85, 8.96], [7.34, 7.04, 2.03], [7.02, 4.8, 0.41], [0.75, 3.52, 8.42], [7.41, 9.04, 8.9], [7.02, 6.95, 4.65], [7.02, 6.88, 9.92], [8.02, 0.49, 2.14], [9.83, 9.13, 8.1], [6.11, 4.82, 5.73], [5.42, 8.78, 10.38], [5.47, 9.6, 7.74], [1.73, 1.88, 6.4], [3.74, 2.07, 2.34], [3.62, 10.03, 9.32], [5.18, 6.62, 0.94], [0.83, 9.75, 10.14], [6.8, 2.79, 9.41], [1.99, 7.99, 8.74], [3.38, 9.88, 2.89], [10.51, 2.28, 4.54], [9.09, 4.75, 7.34], [4.13, 4.29, 4.1], [4.64, 4.3, 1.54], [8.79, 2.48, 2.98], [4.73, 4.49, 9.68], [2.16, 7.78, 4.44], [2.36, 0.6, 0.93], [5.88, 0.36, 3.35], [3.56, 6.78, 2.77], [7.78, 4.62, 2.62], [0.56, 4.32, 5.85], [0.06, 8.78, 3.97]], "Ta": [[10.14, 10.5, 5.88], [8.82, 0.44, 10.22], [8.04, 9.2, 3.87], [8.57, 4.34, 4.92], [6.5, 2.36, 1.45], [2.25, 6.26, 6.64], [4.4, 7.07, 8.89]]}}, "density": {"method": "The volume that VASP's r²SCAN gave after the learned potential's quench.", "known_error": "Against 31 measured amorphous metals it was 3% high on average, and its root-mean-square error in a change was 9%.", "g_per_cm3": 8.86}}